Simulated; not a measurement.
{"formula": "BaCa2SbP", "space_group": "P4mm", "property": "relaxed structure and formation energy", "method": {"name": "r²SCAN+rVV10", "program": "dft"}, "notes": ["A learned potential took the relaxation's first steps, and DFT finished it. No distortion of lower symmetry was looked for, except any that an order of spins or orbitals brings, so the crystal may be unstable against one.", "The values with spin–orbit coupling rest on a further run, with no atom moved. All the others leave it out.", "The hull is built from a list of measured and predicted phases of these elements, in the same method. Most of those were relaxed by a learned potential and then loosely by DFT, which in a few left the potential's cell as it was.", "The formation energy is relative to bcc Ba, fcc Ca, rhombohedral Sb and black P (measured enthalpies usually start from red P or else from white P, which lies higher).", "Our list of phases has no other structure of this formula, so none was compared.", "The gap in r²SCAN+rVV10 is typically 20 to 30% too narrow, by our tests."], "structure": {"cell": {"a": 5.225, "c": 6.904}, "sites": [["Ba", "1a", 0, 0, 0], ["Ca", "2c", 0.5, 0, 0.4336], ["Sb", "1b", 0.5, 0.5, 0.1533], ["P", "1a", 0, 0, 0.5569]], "relaxed_in": "r²SCAN+rVV10", "before_relaxation": {"source": "a calculated one from the Alexandria database", "space_group": "P4mm", "cell": {"a": 5.238, "c": 7.038}, "sites": [["Ba", "1a", 0, 0, 0], ["Ca", "2c", 0.5, 0, 0.4351], ["Sb", "1b", 0.5, 0.5, 0.1565], ["P", "1a", 0, 0, 0.5614]]}}, "values": {"formation_energy_eV_per_atom": -1.23, "energy_above_hull_meV_per_atom": 89, "cohesive_energy_eV_per_atom": 3.83, "band_gap_eV": 1.87, "gap_is_direct": false, "least_direct_gap_eV": 1.99, "density_g_per_cm3": 3.26, "volume_Å3_per_atom": 37.7, "magnetic_order": "none", "formation_energy_with_spin_orbit_eV_per_atom": -1.23, "band_gap_with_spin_orbit_eV": 1.78, "least_direct_gap_with_spin_orbit_eV": 1.84, "dimensions_of_bonding": 3, "is_polar": true, "nearest_neighbours_Å": {"Ca–P": 2.75, "Ba–P": 3.06, "Ca–Sb": 3.25}, "neighbours": {"Ba": "1 P at 3.06 Å and 4 Sb at 3.84 Å [1 more P at 3.84 Å]", "Ca": "2 P at 2.75 Å (144° apart) and 2 Sb at 3.25 Å [CaP₂Sb₂, with angles of 101, 107 and 144°]", "Sb": "4 Ca at 3.25 Å and 4 Ba at 3.84 Å", "P": "4 Ca at 2.75 Å and 1 Ba at 3.06 Å [PCa₄Ba square pyramid]"}, "shortest_distances_of_other_pairs_Å": {"Ca–Ca": 3.69, "Ba–Ca": 3.97}, "lowest_mixture_of_other_formulas": [{"formula": "BaCa2P2", "space_group": "P-3m1", "share_of_atoms": 0.5, "formation_energy_eV_per_atom": -1.357, "structure_is_by_analogy": true}, {"formula": "BaCa2Sb2", "space_group": "P-3m1", "share_of_atoms": 0.5, "formation_energy_eV_per_atom": -1.281, "structure_is_by_analogy": true}], "energy_above_that_mixture_meV_per_atom": 89}, "notes_on_the_results": {"notes": ["No moments survive from a start with parallel spins.", "The band gap is indirect, from R to Γ. The least direct gap lies at Γ."], "on_the_method": {"known_error": "On compounds with a large volume per atom in our tests, it missed measured formation enthalpies by 0.06 eV per atom and volumes by 1.7% on average. Its competing phases and elements may have used any of our builds. Put on one zero, their energies agreed within 0.13 meV per atom in nine of ten, but about one magnetic run in fifty ended in another state."}}, "run_times": {"relaxation_and_ground_state": ["The learned potential PET-MAD, first guess at the structure, which DFT may not use (5 atoms): 11 s on 4 vCPUs (Intel Xeon).", "r²SCAN+rVV10 single point, 2 runs (5 atoms): 5 s (36 k-points) and 9 s (54 k-points, spin-polarised) on 4 vCPUs (AMD EPYC).", "r²SCAN+rVV10 relaxation, 2 runs (5 atoms): 13 s (54 k-points, 7 steps) and 15 s (192 k-points, 3 steps) on 4 vCPUs (AMD EPYC).", "r²SCAN+rVV10 single point with band energies, 2 runs (5 atoms, 54 k-points): 7 s (bands at 7 k-points) and 10 s (bands at 40 k-points) on 4 vCPUs (AMD EPYC).", "r²SCAN+rVV10+SOC single point with band energies (5 atoms, 36 k-points, bands at 10 k-points): 12 s on 4 vCPUs (AMD EPYC).", "Together these used 5.5 vCPU-minutes."]}}